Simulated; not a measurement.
{"formula": "Zn2AlAsO6", "space_group": "C2/c", "property": "elastic stiffness", "method": {"name": "r²SCAN, from the stresses under strains of about 1% with the atoms relaxed, at 0 K", "program": "dft", "known_error": "In our tests of r²SCAN on semiconductors and insulators without moments, the bulk modulus was typically 6% from the measured one (167 crystals), and the shear modulus 4%, mostly too high (57)."}, "notes": ["The constants are the independent ones, in Voigt's notation, with x along a and y in the plane of a and b.", "The first three moduli are a polycrystal's, as Hill's means of Reuss's and Voigt's bounds, and they give the sound speeds and the Debye temperature. The hydrostatic bulk modulus is a single crystal's, in the limit of zero pressure. The minimum conductivity is Cahill's estimate of what vibrations alone would carry in the same solid fully disordered, at high temperature, and isn't the crystal's.", "An elastically stable crystal can still have unstable vibrations.", "The remaining notes are on the crystal's structure and ground state.", "The gap in r²SCAN is typically 20 to 30% too narrow, by our tests."], "structure": {"cell": {"a": 9.525, "b": 8.597, "c": 4.989, "beta": 97.34}, "sites": [["Zn", "8f", 0.1886, 0.0986, 0.2906], ["Al", "4e", 0, 0.4146, 0.25], ["As", "4e", 0, 0.7623, 0.25], ["O", "8f", 0.1003, 0.2667, 0.0804], ["O", "8f", 0.1033, 0.4153, 0.6149], ["O", "8f", 0.1238, 0.105, 0.6459]], "relaxed_in": "r²SCAN", "starting_structure": "a calculated one from the Alexandria database"}, "values": {"bulk_modulus_GPa": 181, "shear_modulus_GPa": 69.4, "young_modulus_GPa": 185, "poisson_ratio": 0.33, "elastically_stable": true, "elastic_constants_GPa": {"C11": 263, "C12": 121, "C13": 112, "C22": 339, "C23": 131, "C33": 319, "C44": 117, "C55": 55.8, "C66": 34.7, "C15": 14.6, "C25": 30.0, "C35": -26.3, "C46": 7.9}, "density_g_per_cm3": 5.39, "hydrostatic_bulk_modulus_GPa": 179, "bulk_modulus_bounds_GPa": [179, 183], "shear_modulus_bounds_GPa": [60.2, 78.6], "universal_anisotropy_index": 1.5, "bulk_over_shear_modulus": 2.61, "young_moduli_along_x_y_z_GPa": [200, 239, 220], "linear_compressibilities_along_x_y_z_per_TPa": [2.47, 1.52, 1.59], "longitudinal_sound_speed_km_per_s": 7.13, "transverse_sound_speed_km_per_s": 3.59, "mean_sound_speed_km_per_s": 4.02, "debye_temperature_K": 554, "minimum_lattice_thermal_conductivity_W_per_m_K": 1.7}, "ground_state": {"method": "r²SCAN", "program": "dft", "energy_above_hull_meV_per_atom": 41, "magnetic_order": "none"}, "run_times": {"this_property": ["r²SCAN relaxation in a fixed cell for the elastic constants, 9 runs (20 atoms, 90 k-points): from 9 s (2 steps) to 24 s (5 steps) on 16 vCPUs (AMD EPYC), summing to 2.6 min."]}}